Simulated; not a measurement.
{"formula": "LiPd", "space_group": "P-6m2", "property": "orbital make-up of the electronic states", "method": {"name": "r²SCAN, with Löwdin's projections of the states", "program": "our DFT code", "known_error": "In our tests on 61 crystals, our DFT code and VASP agreed within 0.05 eV on a centre and 1 point on a share nine times in ten, but another choice of orbitals often changes a share by 10 to 60% of itself, and typically moves a centre by 0.1 eV, or by 0.3 for an early metal's d and 0.7 for a metal's p."}, "notes": ["Our DFT code projects the states on free atoms' orbitals, made orthogonal by Löwdin's method, and our own script averages over energy, so counts and shares are approximate.", "A shell's centre is the mean energy of the middle 80% of its filled states, over all its element's atoms, and its marks are the means around their 10% and 90% points. Its count includes its share of the bonds, so a formally empty shell has one too.", "Energies are from the Fermi level, and states are counted down to −12 eV. A shell may have gaps between its marks, so its centre is a mean and needn't be a level. Weight in a distant band can pull a mark far out, and the centre too.", "Densities of states are of both spins, and are converged to about 5%, except beside narrow peaks and in dips. Those at the Fermi level are averaged over about 0.1 eV, so beside a steep edge they take in its tail."], "caution": "Some of these results are doubtful; see the notes after them.", "values": {"filled_shells": {"Pd 4d": {"electrons_per_atom": 9.5, "centre_eV": -2.69, "lower_mark_eV": -4.1, "upper_mark_eV": -1.3}}, "states_at_the_fermi_level_per_eV_per_atom": 0.27, "mean_states_per_eV_per_atom_in_ranges_from_the_fermi_level": {"−1.5 to 0 eV": 0.52, "−0.3 to 0 eV": 0.33, "0 to 0.3 eV": 0.23, "0 to 1.5 eV": 0.28}, "shares_at_the_fermi_level_percent": {"Pd 4d": 55, "the rest": 45}, "states_at_the_fermi_level_per_eV_per_atom_of_its_element": {"Pd 4d": 0.3}}, "structure": {"cell": {"a": 2.772, "c": 4.123}, "sites": [["Li", "1a", 0, 0, 0], ["Pd", "1d", "1/3", "2/3", 0.5]], "relaxed_in": "r²SCAN", "starting_structure": "a measured one from the Crystallography Open Database"}, "ground_state": {"method": "r²SCAN", "program": "our DFT code", "energy_above_hull_meV_per_atom": 0, "magnetic_order": "none"}, "notes_on_the_results": {"notes": ["Within 1.5 eV of the Fermi level the density of states, per eV and atom and averaged over about 0.1 eV, is highest (1.27) at the lower end of that range. Within 1.5 eV of the Fermi level it is lowest (0.23) at +0.10 eV.", "The rest of the states lies in shells that aren't named, such as most elements' outer s, or in no orbital, as between the atoms. At the Fermi level it is so large that the named shells are a poor description. Most metals' empty p shells aren't projected on, so their neighbours' counts and shares take in part of that weight."]}, "run_times": {"this_property": ["Our DFT code, r²SCAN single point with density of states (2 atoms, 2,025 k-points, 11,664-point k-mesh for the density of states): 10 s on 4 vCPUs (AMD EPYC)."]}}